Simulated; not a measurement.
{"formula": "ZnBe2Te3", "space_group": "Cc", "property": "surface energy and band edges", "of": {"face": "(1 0 1)", "terminations": ["Te, with ZnBe2Te at 0.10 Å beneath it as cut", "Te, with ZnBe2Te at 0.10 Å beneath it as cut"]}, "method": {"name": "r²SCAN on a slab, with HSE06 for the band edges that are marked so", "program": "our DFT code", "known_error": "In our tests on ten faces, ionisation energies were on average 0.4 eV off in HSE06 and 0.8 in r²SCAN, and up to 1.1 and 1.7 too low (MgO), and seven faces' affinities 0.3 and 0.4 eV off on average, and up to 0.9 and 1.2; the surface energy is untested."}, "notes": ["The band edges are the crystal's own, and leave out the face's states in the gap, which either side may hold.", "The cut breaks 5.6 Be–Te (2.44 to 2.48 Å) and 2.8 Zn–Te (2.62 to 2.63 Å) bonds per nm², for the two new faces together.", "The slab's two sides end in the same planes, but their atoms may lie differently, so its energy and stress are their means, and any pair of numbers has one for each.", "The slab is bare and stoichiometric. A learned potential (PET-OMat) chose its cut and starting positions, from which r²SCAN relaxed it, with its middle held. A reconstruction may have been missed.", "The remaining notes are on the crystal's structure and ground state.", "The gap in r²SCAN is typically 20 to 30% too narrow, by our tests.", "With spin–orbit coupling a gap in r²SCAN is usually too narrow, so it needn't be nearer the real one than the gap without."], "structure": {"cell": {"a": 7.108, "b": 12.336, "c": 7.1, "beta": 109.23}, "sites": [["Zn", "4a", 0, 0.0858, 0], ["Be", "4a", 0.0001, 0.4168, 0.0009], ["Be", "4a", 0.0013, 0.2538, 0.5014], ["Te", "4a", 0.1082, 0.4181, 0.3688], ["Te", "4a", 0.1328, 0.26, 0.8704], ["Te", "4a", 0.1368, 0.0931, 0.39]], "relaxed_in": "r²SCAN", "starting_structure": "a calculated one from the Alexandria database", "slab": {"atoms": 96, "thickness_A": 16.5, "surface_cell": {"a": 11.58, "b": 12.34, "gamma": 90.0}}}, "values": {"mean_surface_energy_J_per_m2": 0.39, "ionisation_energy_eV": [5.37, 5.4], "electron_affinity_eV": [2.97, 3.01], "ionisation_energy_hse06_eV": [5.61, 5.65], "electron_affinity_hse06_eV": [2.84, 2.88], "empty_surface_states_below_conduction_bottom_eV": 0.27, "mean_tensile_surface_stress_averaged_over_directions_N_per_m": 0.3, "outer_atoms_move_out_from_slab_middle_A": [{"Te": 0.13}, {"Te": 0.22}]}, "ground_state": {"method": "r²SCAN", "program": "our DFT code", "energy_above_hull_meV_per_atom": 10, "magnetic_order": "none"}, "repeats": [{"of": "a slab", "report": ["VASP repeated this slab, with its atoms where our DFT code left them. Its figures, with our DFT code's in brackets, are: surface energy 0.39 J/m² (0.39 J/m²); surface stress 0.3 N/m (0.3 N/m); ionisation energy 5.37 and 5.40 eV (5.37 and 5.40 eV); electron affinity 2.98 and 3.02 eV (2.97 and 3.01 eV).", "Its runs were for 2 slabs together."]}], "notes_on_the_results": {"notes": ["The values leave out spin–orbit coupling, which takes the crystal's gap from 2.39 to 2.12 eV, and can move both band edges."]}, "run_times": {"this_property": ["The learned potential PET-OMat, first guess at the structure, which DFT may not use (12 atoms): 11 s on 4 vCPUs (AMD EPYC).", "The learned potential PET-OMat, screening and relaxations of candidate slabs, 3 runs (at most 128 atoms): from 73 s (1 face) to 5.5 min (14 faces) on 16 vCPUs (AMD EPYC), summing to 8.4 min.", "Our DFT code, r²SCAN relaxation in a fixed cell (24 atoms, 9 k-points, cell with vacuum, 4 steps): 94 s on 4 vCPUs (Intel Xeon Platinum 8375C).", "Our DFT code, r²SCAN relaxation in a fixed cell (60 atoms, 4 k-points, cell with vacuum, 4 steps): 45 s on 16 vCPUs (Intel Xeon).", "Our DFT code, r²SCAN relaxation in a fixed cell (60 atoms, 3 k-points, cell with vacuum, 4 steps): 5 s on one H100 GPU.", "Our DFT code, r²SCAN single point, 6 runs: from 15 s (12 atoms, 36 k-points) to 79 s (60 atoms, 3 k-points, cell with vacuum) on 4 vCPUs, summing to 4.5 min.", "Our DFT code, r²SCAN relaxation in a fixed cell, 3 runs (cell with vacuum): from 24 s (36 atoms, 9 k-points, 4 steps) to 67 s (96 atoms, 4 k-points, 5 steps) on 16 vCPUs, summing to 2.3 min.", "Our DFT code, r²SCAN single point, 7 runs (cell with vacuum): from 12 s (60 atoms, 2 k-points) to 75 s (96 atoms, 3 k-points) on 16 vCPUs, summing to 4.4 min.", "Our DFT code, r²SCAN single point (24 atoms, 4 k-points, cell with vacuum): 13 s on 4 vCPUs (AMD EPYC).", "Our DFT code, r²SCAN single point with band energies, 3 runs (cell with vacuum): from 27 s (36 atoms, 9 k-points, bands at 20 k-points) to 3.5 min (96 atoms, 3 k-points, bands at 11 k-points) on 16 vCPUs, summing to 6.8 min.", "Our DFT code, r²SCAN single point with band energies, 2 runs (12 atoms, bands at 1 k-point): 14 s (3×3×3 k-mesh) and 16 s (36 k-points) on 4 vCPUs (Intel Xeon).", "Our DFT code, HSE06 single point with band energies (12 atoms, 36 k-points, bands at 3 k-points): 23 s on 16 vCPUs (AMD EPYC).", "Our DFT code, HSE06 single point, 3 runs (cell with vacuum): from 18 s (24 atoms, 4 k-points) to 2.8 min (60 atoms, 2 k-points) on 16 vCPUs, summing to 4.2 min.", "Together these used 7.7 vCPU-hours and 5 s of an H100.", "These runs were for 3 cuts of its faces together."]}}